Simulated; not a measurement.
{"formula": "RhVO4", "space_group": "Cmmm", "property": "orbital make-up of the electronic states", "method": {"name": "r²SCAN, with Löwdin's projections of the states", "program": "our DFT code", "known_error": "In our tests on 61 crystals, our DFT code and VASP agreed within 0.05 eV on a centre and 1 point on a share nine times in ten, but another choice of orbitals often changes a share by 10 to 60% of itself, and typically moves a centre by 0.1 eV, or by 0.3 for an early metal's d and 0.7 for a metal's p."}, "notes": ["Our DFT code projects the states on free atoms' orbitals, made orthogonal by Löwdin's method, and our own script averages over energy, so counts and shares are approximate.", "A shell's centre is the mean energy of the middle 80% of its filled states, over all its element's atoms, and its marks are the means around their 10% and 90% points. Its count includes its share of the bonds, so a formally empty shell has one too.", "What a shell has below the lowest energy that is counted, as in the 2s bands of N, O and F, is left out, so its count can be short.", "Energies are from the Fermi level, and states are counted down to −12 eV. A shell may have gaps between its marks, so its centre is a mean and needn't be a level. Weight in a distant band can pull a mark far out, and the centre too.", "Densities of states are of both spins, and are converged to about 5%, except beside narrow peaks and in dips. Those at the Fermi level are averaged over about 0.1 eV, so beside a steep edge they take in its tail.", "The rest of the states lies in shells that aren't named, such as most elements' outer s, or in no orbital, as between the atoms. Most metals' empty p shells aren't projected on, so their neighbours' counts and shares take in part of that weight.", "The remaining notes are on the crystal's structure and ground state.", "Without a U, r²SCAN can turn an insulating oxide or halide with moments into a metal.", "r²SCAN can give a metal moments that are too large, or that the real one lacks, and can choose the wrong order."], "structure": {"cell": {"a": 6.406, "b": 6.364, "c": 2.951}, "sites": [["Rh", "2a", 0, 0, 0], ["V", "2c", 0.5, 0, 0.5], ["O", "4g", 0.3098, 0, 0], ["O", "4j", 0, 0.2062, 0.5]], "relaxed_in": "r²SCAN", "starting_structure": "a calculated one from the Alexandria database"}, "values": {"filled_shells": {"Rh 4d": {"electrons_per_atom": 7.1, "centre_eV": -3.17, "lower_mark_eV": -7.0, "upper_mark_eV": -0.6}, "V 3d": {"electrons_per_atom": 2.9, "centre_eV": -4.27, "lower_mark_eV": -7.0, "upper_mark_eV": -0.5}, "O 2p": {"electrons_per_atom": 4.8, "centre_eV": -4.54, "lower_mark_eV": -7.0, "upper_mark_eV": -1.7}}, "states_at_the_fermi_level_per_eV_per_atom": 0.39, "mean_states_per_eV_per_atom_in_ranges_from_the_fermi_level": {"−1.5 to 0 eV": 0.63, "−0.3 to 0 eV": 0.42, "0 to 0.3 eV": 0.5, "0 to 1.5 eV": 0.5}, "shares_at_the_fermi_level_percent": {"V 3d": 37, "O 2p": 32, "Rh 4d": 29, "the rest": 2}, "states_at_the_fermi_level_per_eV_per_atom_of_its_element": {"Rh 4d": 0.68, "V 3d": 0.88, "O 2p": 0.19}}, "ground_state": {"method": "r²SCAN", "program": "our DFT code", "energy_above_hull_meV_per_atom": 60, "magnetic_order": "ferromagnetic"}, "notes_on_the_results": {"notes": ["Within 1.5 eV of the Fermi level the density of states, per eV and atom and averaged over about 0.1 eV, is highest (1.11) at −0.95 eV. It stays above half of that from −1.43 to −0.68 eV. Within 1.5 eV of the Fermi level it is lowest (0.30) at +0.70 eV.", "The remaining notes are on the crystal's structure and ground state.", "The crystal lies 60 meV per atom above another structure of this formula, one from our own calculations in space group Cmcm."]}, "run_times": {"this_property": ["Our DFT code, r²SCAN single point with density of states (6 atoms, 768 k-points, 4,950-point k-mesh for the density of states, spin-polarised): 32 s on 16 vCPUs (Intel Xeon)."]}}